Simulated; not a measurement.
{"formula": "CaIr4Si2", "space_group": "P4_2/mnm", "property": "plasma frequency and Fermi velocity", "method": {"name": "r²SCAN", "program": "The DFT code and BoltzTraP2 26.3.1", "known_error": "In our tests on 28 metals, its plasma frequencies missed the measured ones by 13% in the median and were mostly too high, most of all in the magnets Fe and FeSn, at 1.7 and 2.6 times the measured."}, "notes": ["BoltzTraP2 interpolated the bands from 616 irreducible k-points. The sums over the Fermi surface are at 300 K, without spin–orbit coupling. The plasma frequency is Drude's, unscreened. All electrons are taken to have one mean free path λ, which isn't calculated. Correlations that make electrons heavier are left out."], "values": {"plasma_frequency_eV": 3.22, "rms_fermi_velocity_1e5_m_per_s": 3.58, "resistivity_times_mean_free_path_1e-16_ohm_m2": 19.0, "lowest_plasma_frequency_eV": 2.75, "highest_plasma_frequency_eV": 3.99, "resistivity_times_mean_free_path_along_best_axis_1e-16_ohm_m2": 12.6, "resistivity_times_mean_free_path_along_worst_axis_1e-16_ohm_m2": 25.4}, "structure": {"cell": {"a": 7.583, "c": 3.822}, "sites": [["Ca", "2a", 0, 0, 0], ["Ir", "8i", 0.163, 0.5748, 0], ["Si", "4f", 0.2724, 0.2724, 0]], "relaxed_in": "r²SCAN", "starting_structure": "a calculated one from the Alexandria database"}, "ground_state": {"method": "r²SCAN", "program": "dft", "energy_above_hull_meV_per_atom": 91, "magnetic_order": "none"}, "notes_on_the_results": {"notes": ["The plasma frequency is 2.75 eV in the ab plane and 3.99 along c, with a root mean square of 3.22. On their own k-mesh, these sums have 0.48 states per eV and atom at the Fermi level.", "The resistivity times λ is 25.4 × 10⁻¹⁶ Ω m² in the ab plane and 12.6 along c, with a harmonic mean of 19.0."]}, "run_times": {"this_property": ["r²SCAN single point with band energies (14 atoms, 192 k-points, bands at 48 k-points): 20 s on 4 vCPUs (AMD EPYC).", "r²SCAN single point with band energies, 6 runs (14 atoms, 192 k-points): from 14 s (bands at 106 k-points) to 22 s (bands at 320 k-points) on 16 vCPUs, summing to 1.7 min.", "BoltzTraP2, band interpolation and Boltzmann transport, 4 runs (14 atoms, 10 bands): from 3 s (48 irreducible k-points) to 6 s (616 irreducible k-points) on 4 vCPUs (Intel Xeon), summing to 19 s.", "Together these used 30 vCPU-minutes."]}}